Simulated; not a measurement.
{"formula": "C10H18I2O4Sn", "space_group": "C2/c", "property": "orbital make-up of the electronic states", "method": {"name": "r²SCAN+rVV10, with Löwdin's projections of the states", "program": "our DFT code", "known_error": "In our tests on 61 crystals, our DFT code and VASP agreed within 0.05 eV on a centre and 1 point on a share nine times in ten, but another choice of orbitals often changes a share by 10 to 60% of itself, and typically moves a centre by 0.1 eV, or by 0.3 for an early metal's d and 0.7 for a metal's p."}, "notes": ["Our DFT code projects the states on free atoms' orbitals, made orthogonal by Löwdin's method, and our own script averages over energy, so counts and shares are approximate.", "A shell's centre is the mean energy of the middle 80% of its filled states, over all its element's atoms, and its marks are the means around their 10% and 90% points. Its count includes its share of the bonds, so a formally empty shell has one too.", "Energies are from the valence-band top, and states are counted down to −12 eV, or −17 for Sn 5s. A shell may have gaps between its marks, so its centre is a mean and needn't be a level. Weight in a distant band can pull a mark far out, and the centre too.", "The shares of the highest filled and the lowest empty state are means over any states that are degenerate with them. Those within 0.3 eV can differ, since a flatter band nearby can outweigh that state.", "The rest of the states lies in shells that aren't named, such as most elements' outer s, or in no orbital, as between the atoms.", "These states are calculated without spin–orbit coupling, which would split I 5p and Sn 5p.", "The remaining notes are on the crystal's structure and ground state.", "In a crystal of molecules, the gap in r²SCAN+rVV10 was typically 35 to 45% narrower than by G₀W₀ in our tests.", "With spin–orbit coupling a gap in r²SCAN+rVV10 is usually too narrow, so it needn't be nearer the real one than the gap without."], "caution": "Some of these results are doubtful; see the notes after them.", "structure": {"cell": {"a": 20.753, "b": 9.075, "c": 9.516, "beta": 115.86}, "sites": [["Sn", "4e", 0, 0.2061, 0.25], ["H", "8f", 0.0165, 0.1507, 0.5413], ["H", "8f", 0.0511, 0.3264, 0.5301], ["H", "8f", 0.0582, 0.3892, 0.9395], ["H", "8f", 0.1035, 0.237, 0.0516], ["H", "8f", 0.1435, 0.337, 0.8333], ["H", "8f", 0.2022, 0.2338, 0.6743], ["H", "8f", 0.2139, 0.4679, 0.9188], ["H", "8f", 0.2267, 0.1367, 0.2401], ["H", "8f", 0.2394, 0.2765, 0.1247], ["C", "8f", 0.0049, 0.2535, 0.4758], ["C", "8f", 0.0643, 0.3229, 0.0407], ["C", "8f", 0.0987, 0.4173, 0.1836], ["C", "8f", 0.1849, 0.3985, 0.8166], ["C", "8f", 0.2331, 0.2994, 0.7784], ["O", "8f", 0.082, 0.4128, 0.2928], ["O", "8f", 0.149, 0.4959, 0.6822], ["I", "8f", 0.119, 0.0111, 0.3565]], "relaxed_in": "r²SCAN+rVV10", "starting_structure": "a measured one from the Crystallography Open Database"}, "values": {"filled_shells": {"Sn 5s": {"electrons_per_atom": 1.2, "centre_eV": -6.62, "lower_mark_eV": -11.8, "upper_mark_eV": -3.8}, "Sn 5p": {"electrons_per_atom": 1.7, "centre_eV": -3.87, "lower_mark_eV": -11.0, "upper_mark_eV": -1.2}, "H 1s": {"electrons_per_atom": 0.7, "centre_eV": -5.37, "lower_mark_eV": -10.5, "upper_mark_eV": -2.7}, "C 2p": {"electrons_per_atom": 2.9, "centre_eV": -5.08, "lower_mark_eV": -8.7, "upper_mark_eV": -2.5}, "O 2p": {"electrons_per_atom": 4.4, "centre_eV": -4.76, "lower_mark_eV": -8.7, "upper_mark_eV": -2.2}, "I 5p": {"electrons_per_atom": 5.4, "centre_eV": -0.66, "lower_mark_eV": -2.2, "upper_mark_eV": -0.2}}, "shares_within_0.3_eV_of_the_valence_band_top_percent": {"I 5p": 92, "C 2p": 5, "H 1s": 1, "the rest": 1}, "shares_within_0.3_eV_of_the_conduction_band_bottom_percent": {"C 2p": 37, "Sn 5s": 16, "O 2p": 14, "I 5p": 10, "H 1s": 7, "Sn 5p": 6, "the rest": 11}, "shares_of_the_highest_filled_state_percent": {"I 5p": 88, "C 2p": 9, "H 1s": 1, "the rest": 1}, "shares_of_the_lowest_empty_state_percent": {"C 2p": 27, "Sn 5s": 22, "I 5p": 13, "H 1s": 8, "Sn 5p": 8, "O 2p": 5, "the rest": 16}}, "ground_state": {"method": "r²SCAN+rVV10", "program": "our DFT code", "energy_above_hull_meV_per_atom": 130, "magnetic_order": "none"}, "notes_on_the_results": {"notes": ["What a shell has below the lowest energy that is counted, as in the 2s bands of N, O and F, is left out, so its count can be short. That limit may run through a band here, so the marks and centres of Sn 5p and H 1s may depend on it."]}, "run_times": {"this_property": ["Our DFT code, r²SCAN+rVV10 single point with density of states (70 atoms, 3×3×3 k-mesh, 7×7×7 k-mesh for the density of states): 1.7 min on 16 vCPUs (AMD EPYC)."]}}